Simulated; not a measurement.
{"formula": "ScMg3Cu8", "space_group": "R3m", "property": "plasma frequency and Fermi velocity", "method": {"name": "r²SCAN", "program": "The DFT code and BoltzTraP2 26.3.1", "known_error": "In our tests on 28 metals, its plasma frequencies missed the measured ones by 13% in the median and were mostly too high, most of all in the magnets Fe and FeSn, at 1.7 and 2.6 times the measured."}, "notes": ["BoltzTraP2 interpolated the bands from 2480 irreducible k-points. The sums over the Fermi surface are at 300 K, without spin–orbit coupling. The plasma frequency is Drude's, unscreened. All electrons are taken to have one mean free path λ, which isn't calculated. Correlations that make electrons heavier are left out."], "structure": {"cell": {"a": 4.931, "c": 24.254}, "sites": [["Sc", "3a", 0, 0, 0], ["Mg", "3a", 0, 0, 0.1264], ["Mg", "3a", 0, 0, 0.4982], ["Mg", "3a", 0, 0, 0.6215], ["Cu", "3a", 0, 0, 0.3116], ["Cu", "3a", 0, 0, 0.8119], ["Cu", "9b", 0.1666, 0.8334, 0.8953], ["Cu", "9b", 0.1673, 0.8327, 0.395]], "relaxed_in": "r²SCAN", "starting_structure": "a calculated one from the Alexandria database"}, "values": {"plasma_frequency_eV": 5.0, "rms_fermi_velocity_1e5_m_per_s": 4.82, "resistivity_times_mean_free_path_1e-16_ohm_m2": 11.1, "lowest_plasma_frequency_eV": 4.69, "highest_plasma_frequency_eV": 5.58, "resistivity_times_mean_free_path_along_best_axis_1e-16_ohm_m2": 9.64, "resistivity_times_mean_free_path_along_worst_axis_1e-16_ohm_m2": 12.0}, "ground_state": {"method": "r²SCAN", "program": "dft", "energy_above_hull_meV_per_atom": 5, "magnetic_order": "none"}, "notes_on_the_results": {"notes": ["The plasma frequency is 4.69 eV in the ab plane and 5.58 along c, with a root mean square of 5.00. On their own k-mesh, these sums have 0.58 states per eV and atom at the Fermi level.", "The resistivity times λ is 12.0 × 10⁻¹⁶ Ω m² in the ab plane and 9.64 along c, with a harmonic mean of 11.1."]}, "run_times": {"this_property": ["r²SCAN single point with band energies (12 atoms, 256 k-points, bands at 58 k-points): 29 s on 4 vCPUs (AMD EPYC).", "r²SCAN single point with band energies, 10 runs (12 atoms, 256 k-points): from 17 s (bands at 132 k-points) to 62 s (bands at 826 k-points) on 16 vCPUs (AMD EPYC), summing to 6.1 min.", "BoltzTraP2, band interpolation and Boltzmann transport, 5 runs (12 atoms, 7 bands): from 7 s (132 irreducible k-points) to 63 s (2,480 irreducible k-points) on 4 vCPUs (AMD EPYC), summing to 1.7 min.", "Together these used 1.8 vCPU-hours."]}}